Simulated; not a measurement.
{"formula": "Ti3Pd4Zn2", "space_group": "C2/m", "property": "plasma frequency and Fermi velocity", "method": {"name": "r²SCAN", "program": "The DFT code and BoltzTraP2 26.3.1", "known_error": "In our tests on 28 metals, its plasma frequencies missed the measured ones by 13% in the median and were mostly too high, most of all in the magnets Fe and FeSn, at 1.7 and 2.6 times the measured."}, "notes": ["BoltzTraP2 interpolated the bands from 4338 irreducible k-points. The sums over the Fermi surface are at 300 K, without spin–orbit coupling. The plasma frequency is Drude's, unscreened. All electrons are taken to have one mean free path λ, which isn't calculated. Correlations that make electrons heavier are left out.", "These are the figures of the magnetic order that is given, and can change much with that order.", "The remaining notes are on the crystal's structure and ground state.", "r²SCAN can give a metal moments that are too large, or that the real one lacks, and can choose the wrong order."], "values": {"plasma_frequency_eV": 2.47, "rms_fermi_velocity_1e5_m_per_s": 2.59, "resistivity_times_mean_free_path_1e-16_ohm_m2": 23.1, "lowest_plasma_frequency_eV": 2.2, "highest_plasma_frequency_eV": 2.71, "resistivity_times_mean_free_path_along_best_axis_1e-16_ohm_m2": 19.2, "resistivity_times_mean_free_path_along_worst_axis_1e-16_ohm_m2": 28.6}, "structure": {"cell": {"a": 8.369, "b": 4.004, "c": 8.229, "beta": 103.89}, "sites": [["Ti", "2a", 0, 0, 0], ["Ti", "4i", 0.326, 0, 0.4292], ["Pd", "4i", -0.0038, 0, 0.3279], ["Pd", "4i", 0.3338, 0, 0.1038], ["Zn", "4i", 0.3387, 0, 0.7782]], "relaxed_in": "r²SCAN", "starting_structure": "a calculated one from the Alexandria database"}, "ground_state": {"method": "r²SCAN", "program": "dft", "energy_above_hull_meV_per_atom": 23, "magnetic_order": "antiferromagnetic"}, "notes_on_the_results": {"notes": ["The plasma frequency is 2.71 eV at 19° from a, 2.47 along b and 2.20 at 19° from the normal to the ab plane, with a root mean square of 2.47. On their own k-mesh, these sums have 0.52 states per eV and atom at the Fermi level.", "The resistivity times λ is 19.2 × 10⁻¹⁶ Ω m² at 12° from a, 23.2 along b and 28.6 at 12° from the normal to the ab plane, with a harmonic mean of 23.1."]}, "run_times": {"this_property": ["r²SCAN single point with band energies, 24 runs (18 atoms, 392 k-points, spin-polarised): from 53 s (bands at 86 k-points) to 2.4 min (bands at 320 k-points) on 16 vCPUs (AMD EPYC), summing to 40 min.", "BoltzTraP2, band interpolation and Boltzmann transport, 4 runs (18 atoms, 18 bands): from 5 s (86 irreducible k-points) to 15 s (1,513 irreducible k-points) on 4 vCPUs (AMD EPYC), summing to 31 s.", "BoltzTraP2, band interpolation and Boltzmann transport (18 atoms, 18 bands, 4,338 irreducible k-points): 1.7 min on 32 vCPUs (AMD EPYC).", "Together these used 12 vCPU-hours."]}}